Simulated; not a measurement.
{"formula": "Ti4IrAg", "space_group": "P4/mmm", "property": "surface energy and work function", "of": {"face": "(1 0 1)", "termination": "Ti, with Ti at 0.09 Å and IrAg at 1.01 Å beneath it as cut"}, "method": {"name": "r²SCAN on a slab", "program": "dft", "known_error": "In our r²SCAN tests, work functions were 0.2 eV too low on average and up to 0.7 (37 faces of 16 crystals), and five elements' mean surface energies within 21% of measurement; compounds' are untested."}, "notes": ["The surface stress is rough: in our test on one face of a metal, it went from 0.8 to 1.9 N/m with the mesh and the thickness.", "The slab is bare and stoichiometric. A learned potential (PET-OMat) chose its cut and starting positions, from which r²SCAN relaxed it. A reconstruction may have been missed, and no other thickness was tried.", "The values leave out spin–orbit coupling."], "structure": {"cell": {"a": 3.016, "c": 10.746}, "sites": [["Ti", "2g", 0, 0, 0.3178], ["Ti", "2h", 0.5, 0.5, 0.1507], ["Ir", "1a", 0, 0, 0], ["Ag", "1d", 0.5, 0.5, 0.5]], "relaxed_in": "r²SCAN", "starting_structure": "a calculated one from the Open Quantum Materials Database", "slab": {"atoms": 30, "thickness_A": 14.5, "surface_cell": {"a": 3.02, "b": 11.16, "gamma": 90.0}}}, "values": {"surface_energy_J_per_m2": 2.27, "work_function_eV": 3.27, "tensile_surface_stress_averaged_over_directions_N_per_m": 2.8, "outer_atoms_move_out_from_slab_middle_A": {"Ti": -0.04}}, "ground_state": {"method": "r²SCAN", "program": "dft", "energy_above_hull_meV_per_atom": 30, "magnetic_order": "none"}, "notes_on_the_results": {"notes": ["The cut breaks 26.7 Ti–Ti (2.79 to 3.24 Å), 11.9 Ti–Ag (2.90 Å), 11.9 Ti–Ir (2.68 Å), 3.0 Ag–Ag (3.02 Å) and 3.0 Ir–Ir (3.02 Å) bonds per nm², for the two new faces together."]}, "run_times": {"this_property": ["The learned potential PET-OMat, first guess at the structure, which DFT may not use (6 atoms): 7 s on 4 vCPUs (AMD EPYC).", "The learned potential PET-OMat, screening and relaxations of candidate slabs, 3 runs (at most 112 atoms): from 46 s (1 face) to 3.3 min (14 faces) on 16 vCPUs, summing to 5.2 min.", "r²SCAN relaxation in a fixed cell (6 atoms, 144 k-points, cell with vacuum, 4 steps): 10 s on 4 vCPUs (AMD EPYC).", "r²SCAN relaxation in a fixed cell, 4 runs (cell with vacuum): from 10 s (12 atoms, 72 k-points, 5 steps) to 77 s (60 atoms, 24 k-points, 5 steps) on 16 vCPUs (AMD EPYC), summing to 3.3 min.", "r²SCAN single point, 5 runs: from 17 s (6 atoms, 2,268 k-points) to 42 s (6 atoms, 2,070 k-points) on 4 vCPUs, summing to 2.7 min.", "r²SCAN single point, 5 runs: from 16 s (12 atoms, 1,134 k-points) to 74 s (30 atoms, 108 k-points, cell with vacuum) on 16 vCPUs (AMD EPYC), summing to 3.3 min.", "Together these used 3.4 vCPU-hours.", "These runs were for 5 cuts of its faces together."]}}